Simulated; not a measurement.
{"formula": "CuC6N2H4SCl", "space_group": "Ima2", "property": "one free layer's structure and bands, and the energy to peel it off the crystal", "method": {"name": "r²SCAN+rVV10", "program": "dft", "known_error": "In our tests its exfoliation energies lay within the wide scatter of measurements for three crystals and 35% under the one measurement for a fourth, the gaps of 11 monolayers were on average a fifth narrower than tunnelling spectra give on a substrate (which itself narrows them), and the ionisation energies of three dichalcogenides were within 0.15 eV of the usual values on a substrate, so that with the narrow gaps their affinities came out 0.4 to 0.6 eV too large, while wide-gap BN's ionisation energy was 1.5 eV too small."}, "notes": ["A layer's two faces differ, and the crystal's layers all point one way, so the free layer's energy includes that of the field across it, which the crystal lacks.", "X lies along the layer's a, and Y along its b.", "The layer is polar, so its ionisation energies and affinities are for its lower face and then its upper one, by the heights in its structure.", "The layer's values leave out spin–orbit coupling.", "The shortest contact between the crystal's layers is H–Cl.", "The layer was relaxed with about 14 Å of vacuum between its images, keeping its symmetry, and wasn't tested for distortions or unstable vibrations. Its cell is converged to about 0.3% by its stress, with any steps made between relaxations in fixed cells.", "The space group and the ground state are the bulk crystal's, as are the sizes of the errors in the later notes, though their warnings about the method hold for the layer too.", "The remaining notes are on the crystal's structure and ground state.", "r²SCAN binds monovalent Cu in halides too weakly against divalent Cu and the metal, by 0.3 to 0.5 eV for each Cu atom in our tests against measurement. So it makes the real CuCl, CuBr and CuI unstable, and halides with less Cu too stable.", "r²SCAN+rVV10 puts Cu's and Ag's filled d levels too high, so such a compound's gap is typically 0.6 to 1.1 eV too narrow, and can close."], "caution": "Some of these results are doubtful; see the notes after them.", "structure": {"free_layer": {"layer_group_in_its_standard_setting": "pma2", "cell": {"a": 3.813, "b": 12.112, "gamma": 90.0}, "columns": ["element", "x", "y", "height_Å"], "atoms": [["Cu", 0.0, 0.0, 1.775], ["Cu", 0.0, 0.5, 1.775], ["C", 0.3937, 0.6916, -2.248], ["C", 0.3937, 0.8084, -2.248], ["C", 0.6063, 0.1916, -2.248], ["C", 0.6063, 0.3084, -2.248], ["C", 0.2583, 0.6325, -1.193], ["C", 0.2583, 0.8675, -1.193], ["C", 0.7417, 0.1325, -1.193], ["C", 0.7417, 0.3675, -1.193], ["C", 0.1182, 0.6912, -0.104], ["C", 0.1182, 0.8088, -0.104], ["C", 0.8818, 0.1912, -0.104], ["C", 0.8818, 0.3088, -0.104], ["N", 0.0284, 0.1474, 1.007], ["N", 0.0284, 0.3526, 1.007], ["N", 0.9716, 0.6474, 1.007], ["N", 0.9716, 0.8526, 1.007], ["H", 0.4939, 0.1482, -3.093], ["H", 0.4939, 0.3518, -3.093], ["H", 0.5061, 0.6482, -3.093], ["H", 0.5061, 0.8518, -3.093], ["H", 0.2588, 0.5432, -1.171], ["H", 0.2588, 0.9568, -1.171], ["H", 0.7412, 0.0432, -1.171], ["H", 0.7412, 0.4568, -1.171], ["S", 0.1561, 0.25, 1.966], ["S", 0.8439, 0.75, 1.966], ["Cl", 0.5, 0.0, 3.093], ["Cl", 0.5, 0.5, 3.093]], "relaxed_in": "r²SCAN+rVV10"}, "bulk_crystal": {"cell": {"a": 12.108, "b": 3.728, "c": 15.456}, "sites": [["Cu", "4a", 0, 0, 0], ["C", "8c", 0.1323, 0.2376, 0.3085], ["C", "8c", 0.191, 0.1227, 0.8794], ["C", "8c", 0.1914, 0.0973, 0.2408], ["N", "8c", 0.1474, 0.5238, 0.4518], ["H", "8c", 0.043, 0.2559, 0.8082], ["H", "8c", 0.1472, -0.0135, 0.186], ["S", "4b", 0.25, 0.6522, 0.5137], ["Cl", "4a", 0, 0, 0.5948]], "relaxed_in": "r²SCAN+rVV10", "starting_structure": "a measured one from the Crystallography Open Database"}}, "values": {"exfoliation_energy_meV_per_Å2": 26.8, "exfoliation_energy_meV_per_atom": 40, "layer_band_gap_eV": 0.54, "layer_gap_is_direct": null, "layer_least_direct_gap_eV": 0.57, "layer_least_direct_gap_at": "Γ", "layer_ionisation_energy_eV": [3.01, 6.37], "layer_electron_affinity_eV": [2.47, 5.83], "layer_step_in_vacuum_level_eV": 3.35, "layer_magnetic_order": "none", "layer_thickness_between_outermost_nuclei_Å": 6.19, "layer_strain_when_freed_percent": {"least": 0.0, "greatest": 2.3}, "layer_spacing_in_the_crystal_Å": 7.73, "shortest_contact_between_layers_Å": 2.91}, "ground_state": {"method": "r²SCAN+rVV10", "program": "dft", "energy_above_hull_meV_per_atom": 294, "magnetic_order": "none"}, "notes_on_the_results": {"notes": ["The layer's gap comes out indirect, with its valence top at Γ and its conduction bottom at a point 0.4 of the way from Γ to X, but by under 0.1 eV, too little for the method to settle.", "The layer's gap in HSE06 isn't given, since that is set up only for a layer with a gap of its own whose two faces' vacuum levels differ by under 0.5 eV."]}, "run_times": {"this_property": ["r²SCAN+rVV10 single point, 9 runs (30 atoms): from 11 s (24 k-points, cell with vacuum) to 30 s (135 k-points) on 16 vCPUs (AMD EPYC), summing to 3.5 min.", "r²SCAN+rVV10 relaxation in a fixed cell, 7 runs (30 atoms): from 13 s (27 k-points, cell with vacuum, 6 steps) to 60 s (135 k-points, 8 steps) on 16 vCPUs (AMD EPYC), summing to 3.4 min.", "r²SCAN+rVV10 single point with band energies, 2 runs (30 atoms, 24 k-points, cell with vacuum): 30 s (bands at 22 k-points) and 33 s (bands at 49 k-points) on 16 vCPUs (AMD EPYC).", "Together these used 2.1 vCPU-hours."]}}